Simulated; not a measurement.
{"formula": "Ge2S3Br2", "space_group": "P-1", "property": "effective masses", "method": {"name": "r²SCAN+rVV10 without spin–orbit coupling or phonons, as the bare bands' conductivity masses, averaged over each edge's carriers at 300 K", "program": "The DFT code and BoltzTraP2 26.3.1"}, "notes": ["A carrier's mass is the harmonic mean over directions.", "The distance to the next band is the least at one k-point, among the states within 0.1 eV of the edge.", "A density-of-states mass gives the effective density of states at 300 K, and can lie under the conductivity mass where a band isn't parabolic.", "Coordinates of k are in the reciprocal axes of the conventional cell.", "The remaining notes are on the crystal's structure and ground state.", "In a crystal of molecules, the gap in r²SCAN+rVV10 was typically 35 to 45% narrower than by G₀W₀ in our tests."], "caution": "Some of these results are doubtful; see the notes after them.", "values": {"electron_mass_mₑ": 1.1, "electron_masses_by_direction_mₑ": {"at 21° from c": 0.95, "at 5° from [11−1]": 1.1, "at 18° from [1−10]": 1.4}, "electron_density_of_states_mass_mₑ": 0.9, "effective_density_of_conduction_states_at_300_K_per_cm3": 2.1e+19, "conduction_bottom_at": "Γ", "distance_to_the_next_conduction_band_eV": 0.09, "hole_mass_mₑ": 7.3, "hole_masses_by_direction_mₑ": {"at 6° from [011]": 4.2, "at 22° from [1−10]": 9.5, "at 17° from [11−1]": 14}, "hole_density_of_states_mass_mₑ": 7.6, "effective_density_of_valence_states_at_300_K_per_cm3": 5.3e+20, "valence_top_at": "near k = (0.36, 0.06, 0.28)", "distance_to_the_next_valence_band_eV": 0.0}, "structure": {"cell": {"a": 8.632, "b": 9.919, "c": 10.024, "alpha": 86.18, "beta": 64.34, "gamma": 90.13}, "sites": [["Ge", "2i", 0.1511, 0.3055, 0.1535], ["Ge", "2i", 0.1298, 0.7761, 0.4852], ["Ge", "2i", 0.2006, 0.5047, 0.6764], ["Ge", "2i", 0.2482, 0.824, 0.7629], ["S", "2i", 0.02, 0.1698, 0.0631], ["S", "2i", 0.0728, 0.5184, 0.1573], ["S", "2i", 0.1502, 0.2231, 0.3657], ["S", "2i", 0.234, 0.5707, 0.449], ["S", "2i", 0.2856, 0.9194, 0.5438], ["S", "2i", 0.3627, 0.6226, 0.7533], ["Br", "2i", 0.1583, 0.8596, 0.257], ["Br", "2i", 0.301, 0.2907, 0.6597], ["Br", "2i", 0.4013, 0.9646, 0.8381], ["Br", "2i", 0.4336, 0.3131, -0.016]], "relaxed_in": "r²SCAN+rVV10", "starting_structure": "a calculated one from the Materials Project"}, "ground_state": {"method": "r²SCAN+rVV10", "program": "dft", "energy_above_hull_meV_per_atom": 0, "magnetic_order": "none"}, "notes_on_the_results": {"notes": ["HSE06 puts the valence top at zone-boundary point k = (0.5, 0, 0.5), so the holes' masses may differ from these.", "The remaining notes are on the crystal's structure and ground state.", "An estimate puts this formula's other structure higher. It rests on a stored DFT result in the DFT code's r²SCAN+D4, shifted by a fit to the scale of the DFT code's r²SCAN+rVV10. Only the shift depends on a structure that a learned potential relaxed."], "on_the_method": {"known_error": "We have no test on crystals of molecules or on bands as narrow as its holes', whose masses depend strongly on the functional, and whose real carriers often hop as small polarons."}}, "run_times": {"this_property": ["r²SCAN+rVV10 single point with band energies, 6 runs (28 atoms, 18 k-points): from 11 s (bands at 1 k-point) to 2.4 min (bands at 320 k-points) on 16 vCPUs, summing to 7.0 min.", "BoltzTraP2, band interpolation and Boltzmann transport (28 atoms, 11 bands, 545 irreducible k-points): 5 s on 4 vCPUs (AMD EPYC).", "Together these used 1.9 vCPU-hours."]}}